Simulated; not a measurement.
{"formula": "Hf2ON2", "space_group": "P1", "property": "orbital make-up of the electronic states", "method": {"name": "r²SCAN, with Löwdin's projections of the states", "program": "our DFT code", "known_error": "In our tests on 61 crystals, our DFT code and VASP agreed within 0.05 eV on a centre and 1 point on a share nine times in ten, but another choice of orbitals often changes a share by 10 to 60% of itself, and typically moves a centre by 0.1 eV, or by 0.3 for an early metal's d and 0.7 for a metal's p."}, "notes": ["Our DFT code projects the states on free atoms' orbitals, made orthogonal by Löwdin's method, and our own script averages over energy, so counts and shares are approximate.", "A shell's centre is the mean energy of the middle 80% of its filled states, over all its element's atoms, and its marks are the means around their 10% and 90% points. Its count includes its share of the bonds, so a formally empty shell has one too.", "What a shell has below the lowest energy that is counted, as in the 2s bands of N, O and F, is left out, so its count can be short.", "Energies are from the valence-band top, and states are counted down to −12 eV. A shell may have gaps between its marks, so its centre is a mean and needn't be a level. Weight in a distant band can pull a mark far out, and the centre too.", "The shares of the highest filled and the lowest empty state are means over any states that are degenerate with them. Those within 0.3 eV can differ, since a flatter band nearby can outweigh that state.", "The rest of the states lies in shells that aren't named, such as most elements' outer s, or in no orbital, as between the atoms. Most metals' empty p shells aren't projected on, so their neighbours' counts and shares take in part of that weight.", "These states are calculated without spin–orbit coupling, which would split Hf 5d.", "The remaining notes are on the crystal's structure and ground state.", "The gap in r²SCAN is typically 20 to 30% too narrow, by our tests."], "values": {"filled_shells": {"Hf 5d": {"electrons_per_atom": 1.9, "centre_eV": -3.38, "lower_mark_eV": -5.3, "upper_mark_eV": -1.3}, "O 2p": {"electrons_per_atom": 5.0, "centre_eV": -4.14, "lower_mark_eV": -5.5, "upper_mark_eV": -1.7}, "N 2p": {"electrons_per_atom": 4.2, "centre_eV": -2.24, "lower_mark_eV": -4.3, "upper_mark_eV": -0.6}}, "shares_within_0.3_eV_of_the_valence_band_top_percent": {"N 2p": 80, "Hf 5d": 10, "O 2p": 5, "the rest": 5}, "shares_within_0.3_eV_of_the_conduction_band_bottom_percent": {"Hf 5d": 89, "N 2p": 7, "O 2p": 2, "the rest": 3}, "shares_of_the_highest_filled_state_percent": {"N 2p": 83, "Hf 5d": 10, "O 2p": 2, "the rest": 5}, "shares_of_the_lowest_empty_state_percent": {"Hf 5d": 91, "N 2p": 6, "O 2p": 1, "the rest": 2}}, "structure": {"cell": {"a": 8.683, "b": 8.705, "c": 8.712, "alpha": 109.57, "beta": 109.33, "gamma": 109.35}, "sites": [["Hf", "1a", 0, 0, 0], ["Hf", "1a", 0.0003, 0.4916, 0.4921], ["Hf", "1a", 0.0369, 0.7438, 0.2164], ["Hf", "1a", 0.2193, 0.9604, 0.6694], ["Hf", "1a", 0.2466, 0.1957, 0.4626], ["Hf", "1a", 0.2621, 0.709, 0.9718], ["Hf", "1a", 0.2957, 0.469, 0.247], ["Hf", "1a", 0.4788, 0.6843, 0.717], ["Hf", "1a", 0.5048, 0.4331, 0.934], ["Hf", "1a", 0.5065, 0.9269, 0.4266], ["Hf", "1a", 0.5469, 0.2432, 0.2115], ["Hf", "1a", 0.7193, 0.9617, 0.1769], ["Hf", "1a", 0.7478, 0.7153, 0.4523], ["Hf", "1a", 0.7673, 0.216, 0.962], ["Hf", "1a", 0.79, 0.4543, 0.7489], ["Hf", "1a", 0.9704, 0.184, 0.7107], ["O", "1a", 0.0179, 0.7496, 0.9455], ["O", "1a", 0.2104, 0.4401, 0.4549], ["O", "1a", 0.2755, 0.7613, 0.7341], ["O", "1a", 0.2937, 0.2071, 0.2332], ["O", "1a", 0.4782, 0.1553, 0.9281], ["O", "1a", 0.5274, 0.4521, 0.6781], ["O", "1a", 0.7383, 0.4704, 0.4967], ["O", "1a", 0.9931, 0.9317, 0.7363], ["N", "1a", 0.026, 0.4436, 0.721], ["N", "1a", 0.0301, 0.253, 0.9959], ["N", "1a", 0.2245, 0.2214, 0.703], ["N", "1a", 0.2389, 0.6622, 0.1839], ["N", "1a", 0.3023, 0.9864, 0.4774], ["N", "1a", 0.4758, 0.9847, 0.1961], ["N", "1a", 0.4913, 0.6747, 0.9689], ["N", "1a", 0.5161, 0.479, 0.1885], ["N", "1a", 0.5269, 0.72, 0.5061], ["N", "1a", 0.7078, 0.1802, 0.6895], ["N", "1a", 0.7224, 0.9386, 0.9143], ["N", "1a", 0.7707, 0.95, 0.4288], ["N", "1a", 0.7838, 0.4858, 0.0023], ["N", "1a", 0.8016, 0.2511, 0.2367], ["N", "1a", 0.9848, 0.6998, 0.4229], ["N", "1a", 0.9875, 0.9756, 0.2339]], "relaxed_in": "r²SCAN", "starting_structure": "a calculated one from the Materials Project"}, "ground_state": {"method": "r²SCAN", "program": "our DFT code", "energy_above_hull_meV_per_atom": 1, "magnetic_order": "none"}, "run_times": {"this_property": ["Our DFT code, r²SCAN single point with density of states (40 atoms, 4×4×4 k-mesh, 8×8×8 k-mesh for the density of states): 25 min on 16 vCPUs (AMD EPYC)."]}}